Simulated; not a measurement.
{"formula": "CaCu2S2", "space_group": "I4_1/amd", "property": "band gap", "method": {"name": "HSE06, without phonons or spin–orbit coupling, but for the values that name the coupling", "program": "dft", "known_error": "In our tests on 80 compounds of Cu or Ag, HSE06 missed the measured gap by 0.35 eV on average, and was usually too narrow."}, "caution": "The crystal's structure or ground state is in some doubt; see the notes after the results.", "values": {"band_gap_eV": 2.75, "gap_type": "direct", "valence_top_at": "Γ", "conduction_bottom_at": "Γ", "least_direct_gap_eV": 2.75, "band_gap_with_spin_orbit_eV": 2.73}, "structure": {"origin_choice": 2, "cell": {"a": 5.788, "c": 11.76}, "sites": [["Ca", "4a", 0, 0.75, 0.125], ["Cu", "8d", 0, 0, 0.5], ["S", "8e", 0, 0.25, 0.1151]], "relaxed_in": "r²SCAN", "starting_structure": "a calculated one from the Alexandria database"}, "ground_state": {"method": "r²SCAN", "program": "dft", "energy_above_hull_meV_per_atom": 69, "band_gap_eV": 1.84, "magnetic_order": "none"}, "notes_on_the_results": {"notes": ["The gap with spin–orbit coupling is HSE06's, less the 0.02 eV that the coupling takes from the gap in r²SCAN on this structure.", "The remaining notes are on the crystal's structure and ground state.", "Another structure of this formula, a measured one (COD 4001658) in space group P-3m1, lies 52 meV per atom below the crystal."]}, "run_times": {"this_property": ["HSE06 single point with band energies (10 atoms, 75 k-points, bands at 4 k-points): 19 s on 16 vCPUs (AMD EPYC).", "r²SCAN+SOC single point with band energies (10 atoms, 75 k-points, with a search for the band edges over many further k-points): 13 s on 16 vCPUs (AMD EPYC).", "Together these used 8.5 vCPU-minutes.", "Of these, the runs added for a study of the band edges with spin–orbit coupling (methods run: r²SCAN+SOC) used 3.5 vCPU-minutes.", "A calculation may also rest on runs that weren't added for it."]}}